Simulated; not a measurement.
{"formula": "Mo4ZnGeC2", "space_group": "P-6m2", "property": "Bader charges", "method": {"name": "r²SCAN, with Bader's analysis of the density", "program": "our DFT code", "known_error": "In our tests on over 100 crystals, our DFT code's and VASP's mean charges of an element differed by 0.01 e in the median, and by about 0.3 e at most, in perchlorates, where our DFT code's match a calculation with all the electrons."}, "notes": ["Sites are numbered by element in the order of the structure's list, and are given only where an element's atoms differ by 0.05 e or more.", "A Bader charge is not an oxidation state: in a salt it's usually smaller, and in an alloy it also counts how the atoms share the space.", "Our own script averages the atoms' charges, and gives any maximum of the density on a bond between two like atoms of a non-metal or metalloid to those atoms.", "Electrons between the atoms, as in an electride, count as an atom's unless the density has a maximum there."], "structure": {"cell": {"a": 3.086, "c": 12.83}, "sites": [["Mo", "2g", 0, 0, 0.3455], ["Mo", "2h", "1/3", "2/3", 0.1672], ["Zn", "1a", 0, 0, 0], ["Ge", "1d", "1/3", "2/3", 0.5], ["C", "2i", "2/3", "1/3", 0.2531]], "relaxed_in": "r²SCAN", "starting_structure": "a calculated one from the Open Quantum Materials Database"}, "values": {"mean_charges_e": {"Mo": 0.91, "Zn": -0.2, "Ge": -0.47, "C": -1.48}, "charges_of_unlike_sites_e": {"Mo1": 0.95, "Mo2": 0.87}, "mean_basin_volumes_Å3": {"Mo": 13.7, "Zn": 15.9, "Ge": 16.7, "C": 9.3}}, "ground_state": {"method": "r²SCAN", "program": "our DFT code", "energy_above_hull_meV_per_atom": 106, "magnetic_order": "none"}, "run_times": {"this_property": ["Our DFT code, r²SCAN single point with Bader charges (8 atoms, 1,024 k-points): 23 s on 4 vCPUs (AMD EPYC)."]}}